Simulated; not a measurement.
{"formula": "Sc6AuZn5", "space_group": "Cmmm", "property": "electric field gradients and quadrupole couplings", "method": {"name": "r²SCAN", "program": "dft", "known_error": "These runs use's own PAW data, which differ from the ground state's."}, "notes": ["The gradients are for atoms at rest. Vzz is the tensor's principal value of largest size. A coupling is the size of eQVzz/h, for the isotope's tabulated quadrupole moment Q (Stone, IAEA, INDC(NDS)-0833, 2021). A site's number counts its element's sites in the structure's order.", "Spin–orbit coupling is left out, which can move the gradients at and beside Au. In our tests it moved some heavy elements' by next to nothing, and Bi's in Bi₂Se₃ by over half."], "caution": "Some of these results are doubtful; see the notes after them.", "values": {"sites": {"Sc1": {"Vzz_1e21_V_per_m2": -0.74, "asymmetry": 0.58, "isotope": "45Sc", "quadrupole_coupling_size_MHz": 3.93, "highest_NQR_line_MHz": 0.812}, "Sc2": {"Vzz_1e21_V_per_m2": -0.54, "asymmetry": 0.07, "isotope": "45Sc", "quadrupole_coupling_size_MHz": 2.89, "highest_NQR_line_MHz": 0.62}, "Au": {"Vzz_1e21_V_per_m2": 3.26, "asymmetry": 0.01, "Vzz_axis": "along b", "isotope": "197Au", "quadrupole_coupling_size_MHz": 43.1, "highest_NQR_line_MHz": 21.5}, "Zn1": {"Vzz_1e21_V_per_m2": 2.84, "asymmetry": 0.03, "isotope": "67Zn", "quadrupole_coupling_size_MHz": 8.38, "highest_NQR_line_MHz": 2.51}, "Zn2": {"Vzz_1e21_V_per_m2": -1.06, "asymmetry": 0.15, "isotope": "67Zn", "quadrupole_coupling_size_MHz": 3.12, "highest_NQR_line_MHz": 0.931}, "Zn3": {"Vzz_1e21_V_per_m2": 0.16, "asymmetry": 0.2, "isotope": "67Zn", "quadrupole_coupling_size_MHz": 0.467, "highest_NQR_line_MHz": 0.139}}}, "structure": {"cell": {"a": 4.729, "b": 14.184, "c": 6.654}, "sites": [["Sc", "4k", 0, 0, 0.2508], ["Sc", "8n", 0, 0.3331, 0.2516], ["Au", "2b", 0.5, 0, 0], ["Zn", "2c", 0.5, 0, 0.5], ["Zn", "4i", 0, 0.1712, 0], ["Zn", "4j", 0, 0.1673, 0.5]], "relaxed_in": "r²SCAN", "starting_structure": "a calculated one from the Alexandria database"}, "ground_state": {"method": "r²SCAN", "program": "dft", "energy_above_hull_meV_per_atom": 0, "magnetic_order": "none"}, "notes_on_the_results": {"notes": ["At Au, a coarser mesh of k-points changes the gradient by 6%.", "By Löwdin's projections in the DFT code, Au's d orbitals hold 9.56 electrons, and dxy + dx²−y² − (dxz + dyz)/2 − dz² is −0.01, with z along the axis of Vzz. These counts move charge from anions to cations, so they compare only between sites with like neighbours, and to about 0.03 electron. A positive imbalance makes Vzz more positive, but uneven p orbitals, which aren't counted, often outweigh it.", "The gradient at Au is less sure than the known error says. Those of linear gold(I) were 11 to 38% too small, and those of square-planar gold(III) up to 1.9 mm/s off, most of all where the measured one is near zero.", "At Sc1, Sc2, Zn1, Zn2 and Zn3, a coarser mesh of k-points may change the gradient by up to a quarter, or by 0.04 × 10²¹ V/m² where it is small."]}, "run_times": {"this_property": ["r²SCAN single point with electric field gradients (12 atoms, 900 k-points): 63 s on 4 vCPUs (Intel Xeon).", "r²SCAN single point with electric field gradients on a coarser k-mesh as a check (12 atoms, 384 k-points): 37 s on 4 vCPUs (Intel Xeon).", "r²SCAN single point (12 atoms, 384 k-points): 52 s on 4 vCPUs (AMD EPYC).", "Together these used 10 vCPU-minutes."]}}